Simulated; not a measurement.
{"material": "R-3c LaAlO₃(01-12), distorted by relaxation, on monolayer WS₂", "what": "A dielectric film's permittivity, and the inverse capacitance of its ideal interface, calculated in r²SCAN+rVV10", "check_against_measurements": "The interface capacitance from this method failed its check against measurements, so it is only an ideal, abrupt interface's and shouldn't be taken for a real device's. On six measured capacitors it did worse than guessing, being about 60 m²/F too low for two of amorphous Al₂O₃, for which sapphire stood in, and from 7 too low to 9 too high for the others. The permittivities were far better than guessing, but also missed the bars that were set beforehand: the static one through a few crystals with soft modes, and the electronic one narrowly.", "cell": {"method": "Both lattices are from r²SCAN+rVV10 in VASP, and the channel is strained to fit the film. This is the pair's smallest fit, whose faces needn't be those that would grow. The learned potential PET-MAD, with D3's dispersion, relaxed 32 placings and chose the endings and how the two lie, on a thicker channel that was then cut to one layer. r²SCAN+rVV10 in our DFT code then relaxed the stack to 0.01 eV/Å, within any symmetry that it nearly had, and with the channel's furthest plane of atoms held where that potential left it. The DFT runs have no spin. It wasn't searched for unstable modes, and nothing tests whether the two would react.", "film": {"bulk_lattice_lengths_A": [5.35, 5.35, 13.066], "atoms": 180, "thickness_between_outer_atoms_A": 22.8, "plane_at_the_interface_before_relaxing": "3 La and 3 O"}, "channel": {"bulk_lattice_lengths_A": [3.167, 3.167, 12.419], "atoms": 30, "thickness_between_outer_atoms_A": 3.2, "plane_at_the_interface_before_relaxing": "10 S", "strain_in_the_plane": "+1.1% and −2.5%"}, "shortest_distance_across": "2.91 Å, from the channel's S to the film's O"}, "warnings": ["The film meets the channel with a bare cut of its crystal, whose atoms lack neighbours. A real, passivated face may lie further off, and each Å of vacuum adds 11.3 m²/F.", "Some of these results are doubtful; see the notes after them."], "definitions": "The permittivity is along the film's normal. For a film of thickness t, 1/C per area is t/(ε ε₀) plus this one interface's inverse capacitance, and a capacitor's other interface adds its own. t counts from where the film would begin if all its atoms had the density of its middle, and each Å by which that plane is moved into the film adds 11.29/ε m²/F. A negative value only means that the film acts thinner than t. The added oxide thickness is the same quantity in Å of SiO₂. The channel's quantum capacitance is left out, and is a further term in series, which can be far larger. Here t counts from 2.66 Å above the channel's highest atom. Our DFT code's own output counts t from the input's dielectric_boundary, midway between the two sides, so it prints another value.", "with_relaxed_ions": {"method": "r²SCAN+rVV10, on 6×3 k-points with 0.026 eV of Fermi–Dirac smearing. A charged sheet over the film draws in 3×10¹² electrons per cm², and the values come from a straight line through the potential's change in the film. The ions relax in its field, at 0 K, with the film free along its normal and in shear but clamped in its plane. Constant forces cancel those that the first relaxation left.", "program": "Our DFT code (PAW, 500 eV)", "known_error": "The permittivity was a median of 4% from measurements at room temperature, on 39 crystals, but four of the five measured above 30 came out 18 to 110% too high. The inverse capacitance failed its check, and in trials on about 40 stacks a thicker film, a tighter relaxation or an electrode's finer k-mesh moved it by up to 0.8 m²/F, but for one that then fell into another structure.", "errors_from_the_lines_bend_and_any_leak_alone": {"permittivity": 0.3, "inverse_capacitance_m2_per_F": 0.06}, "static_permittivity": 25.6, "inverse_interface_capacitance_m2_per_F": 5.7, "added_oxide_thickness_A": 2.0}, "with_frozen_ions": {"method": "r²SCAN+rVV10, on 6×3 k-points with 0.026 eV of Fermi–Dirac smearing. A charged sheet over the film draws in 3×10¹² electrons per cm², and the values come from a straight line through the potential's change in the film. The ions are frozen.", "program": "Our DFT code (PAW, 500 eV)", "known_error": "The permittivity was 5% too high on average, against 36 measured crystals. This inverse capacitance wasn't compared with measurements. A k-mesh twice as fine moved it by up to 0.3 m²/F on ten electrodes. VASP repeated it within 0.5 on five of the six stacks that had a value in both codes.", "errors_from_the_lines_bend_and_any_leak_alone": {"permittivity": 0.008, "inverse_capacitance_m2_per_F": 0.06}, "electronic_permittivity": 4.41, "inverse_interface_capacitance_m2_per_F": 7.8, "added_oxide_thickness_A": 2.7}, "bulk_crystal": {"method": "The dielectric response of the film's bulk crystal in r²SCAN+rVV10, along the film's normal, at 0 K and in a fixed cell", "program": "our DFT code", "known_error": "Against measurements, the electronic value was 5% too high on average (41 crystals). The static one was a median of 5% off (43), but up to 60% too high where a mode is soft, and over three times too high in rutile.", "pressure_at_this_lattice_GPa": 0.5, "static_permittivity": 25.7, "electronic_permittivity": 4.44}, "structure": {"about": "As relaxed above. The first 180 atoms are the film's.", "cell_in_the_plane_A": [[0.0, 5.35], [-16.018, 0.0]], "symbols": "La O O O Al Al O O La La O O O O Al Al O O La La O O O O Al Al O O La La O O O O Al Al O O La La O O O O Al Al O O La La O O O O Al Al O O La O La O O O Al Al O O La La O O O O Al Al O O La La O O O O Al Al O O La La O O O O Al Al O O La La O O O O Al Al O O La La O O O O Al Al O O La O La O O O Al Al O O La La O O O O Al Al O O La La O O O O Al Al O O La La O O O O Al Al O O La La O O O O Al Al O O La La O O O O Al Al O O La O S W S S W S S W S S W S S W S S W S S W S S W S S W S S W S", "positions_A": "-8.00 5.28 34.27; -8.00 3.15 34.55; -6.67 1.34 32.79; -9.32 1.34 32.79; -8.00 2.73 32.77; -5.33 0.15 32.43; -9.34 4.18 32.49; -6.65 4.18 32.49; -5.33 2.82 30.82; -8.00 0.12 30.69; -5.33 0.33 30.66; -8.00 2.60 30.79; -9.34 4.11 28.98; -6.66 4.12 28.98; -5.33 0.12 28.81; -8.00 2.79 28.85; -6.67 1.45 28.70; -9.32 1.45 28.70; -8.00 0.12 26.94; -5.33 2.79 26.96; -8.00 2.98 26.95; -5.33 5.28 26.95; -6.66 1.45 25.19; -9.33 1.46 25.19; -8.00 2.79 25.06; -5.33 0.12 25.05; -9.33 4.13 24.92; -6.66 4.13 24.92; -5.33 2.80 23.17; -8.00 0.11 23.16; -5.33 0.30 23.17; -8.00 2.61 23.17; -9.33 4.13 21.41; -6.66 4.13 21.41; -5.33 0.12 21.27; -8.00 2.79 21.28; -6.66 1.46 21.14; -9.33 1.46 21.14; -8.00 0.13 19.37; -5.33 2.79 19.40; -8.00 2.98 19.39; -5.33 5.28 19.38; -6.65 1.46 17.63; -9.34 1.47 17.63; -8.00 2.80 17.52; -5.33 0.12 17.48; -9.33 4.15 17.35; -6.67 4.15 17.36; -5.33 2.79 15.65; -8.00 5.45 15.51; -5.33 0.30 15.54; -8.00 2.59 15.67; -9.32 4.08 13.84; -6.67 4.08 13.83; -10.67 0.18 13.57; -8.00 2.77 13.90; -6.65 1.56 13.56; -9.34 1.57 13.56; -10.66 2.96 12.06; -10.66 5.14 11.79; -2.66 5.28 34.27; -2.66 3.15 34.55; -1.33 1.34 32.79; -3.98 1.34 32.79; -2.66 2.73 32.77; 0.01 0.15 32.43; -4.00 4.18 32.49; -1.31 4.18 32.49; 0.01 2.82 30.82; -2.66 0.12 30.69; 0.01 0.33 30.66; -2.66 2.60 30.79; -4.00 4.11 28.98; -1.32 4.12 28.98; 0.01 0.12 28.81; -2.66 2.79 28.85; -1.33 1.45 28.70; -3.98 1.45 28.70; -2.66 0.12 26.93; 0.01 2.79 26.96; -2.66 2.98 26.95; 0.01 5.28 26.95; -1.32 1.45 25.19; -4.00 1.46 25.19; -2.66 2.79 25.06; 0.01 0.12 25.05; -3.99 4.13 24.92; -1.32 4.13 24.92; 0.01 2.80 23.17; -2.66 0.12 23.16; 0.01 0.30 23.16; -2.66 2.61 23.17; -3.99 4.13 21.41; -1.32 4.13 21.41; 0.01 0.12 21.27; -2.66 2.79 21.28; -1.32 1.46 21.14; -3.99 1.46 21.14; -2.66 0.13 19.37; 0.01 2.79 19.40; -2.66 2.98 19.39; 0.01 5.28 19.38; -1.31 1.46 17.63; -4.00 1.47 17.63; -2.66 2.80 17.52; 0.01 0.13 17.48; -3.99 4.15 17.35; -1.33 4.15 17.35; -16.01 2.80 15.64; -2.66 5.45 15.51; 0.01 0.31 15.54; -2.66 2.59 15.67; -3.99 4.08 13.84; -1.33 4.08 13.84; -5.33 0.17 13.58; -2.66 2.77 13.90; -1.31 1.57 13.55; -4.00 1.56 13.56; -5.33 2.94 12.07; -5.33 5.15 11.79; -13.34 5.28 34.27; -13.34 3.15 34.55; -12.01 1.34 32.79; -14.66 1.34 32.79; -13.34 2.73 32.77; -10.67 0.15 32.43; -14.68 4.18 32.49; -11.99 4.18 32.49; -10.67 2.82 30.82; -13.34 0.12 30.69; -10.67 0.33 30.66; -13.34 2.60 30.79; -14.68 4.11 28.98; -12.00 4.12 28.98; -10.67 0.12 28.81; -13.34 2.79 28.85; -12.01 1.45 28.70; -14.66 1.45 28.70; -13.34 0.12 26.93; -10.67 2.79 26.96; -13.34 2.98 26.95; -10.67 5.28 26.95; -12.00 1.46 25.19; -14.67 1.46 25.19; -13.34 2.80 25.06; -10.67 0.12 25.05; -14.67 4.13 24.92; -12.00 4.13 24.92; -10.67 2.80 23.17; -13.34 0.12 23.16; -10.67 0.30 23.16; -13.34 2.61 23.17; -14.67 4.13 21.41; -12.00 4.13 21.41; -10.67 0.12 21.27; -13.34 2.80 21.28; -12.00 1.46 21.14; -14.67 1.46 21.14; -13.34 0.13 19.37; -10.67 2.79 19.40; -13.34 2.98 19.39; -10.67 5.28 19.38; -11.99 1.47 17.63; -14.68 1.47 17.63; -13.34 2.80 17.52; -10.67 0.13 17.48; -14.67 4.15 17.35; -12.01 4.15 17.35; -10.67 2.80 15.65; -13.34 5.45 15.51; -10.67 0.31 15.54; -13.34 2.60 15.67; -14.66 4.09 13.84; -12.01 4.08 13.84; 0.01 0.19 13.57; -13.34 2.77 13.90; -11.99 1.57 13.55; -14.68 1.57 13.55; 0.01 2.97 12.06; 0.01 5.14 11.79; -11.63 3.98 6.01; -13.24 4.86 7.59; -11.64 3.98 9.14; -14.84 3.98 6.01; -0.42 4.86 7.59; -14.84 3.98 9.15; -13.24 1.30 6.01; -14.84 2.18 7.57; -13.24 1.31 9.16; -2.02 3.99 6.01; -3.62 4.86 7.58; -2.03 3.98 9.17; -0.42 1.30 6.01; -2.03 2.19 7.57; -0.43 1.30 9.15; -5.23 3.99 6.01; -6.84 4.86 7.58; -5.23 3.98 9.12; -3.62 1.30 6.00; -5.23 2.18 7.56; -3.63 1.31 9.16; -8.44 3.99 6.01; -10.03 4.86 7.59; -8.43 3.98 9.17; -6.84 1.30 6.00; -8.43 2.19 7.58; -6.83 1.31 9.16; -10.03 1.30 6.01; -11.64 2.18 7.57; -10.03 1.31 9.16"}, "notes_on_the_results": {"warnings": ["In the film's middle, bonds have changed by 0.05 Å rms and the spacing by +0.1%. So it is no longer quite the named crystal."]}, "run_times": ["structure search with the learned potential PET-MAD and D3 (240 atoms): 584 s on 16 vCPUs (AMD EPYC).", "r²SCAN+rVV10 relaxation of the stack in our DFT code (210 atoms): 1,475 s on 32 vCPUs (AMD EPYC).", "r²SCAN+rVV10 gating of the stack with frozen ions in our DFT code (210 atoms): 1,027 s on 32 vCPUs (AMD EPYC).", "r²SCAN+rVV10 gating of the stack with relaxed ions in our DFT code (210 atoms): 8,460 s on 60 vCPUs (Intel Xeon).", "r²SCAN+rVV10 dielectric response of the bulk crystal in our DFT code (10 atoms): 48 s on 16 vCPUs (AMD EPYC)."]}